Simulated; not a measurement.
{"material": "Fd-3m YPt₂(111) on Pm-3m TaIr₃(111)", "family": "joints between two conductors", "design": {"substrate": "TaIr3", "film": "YPt2", "fit": 1}, "method": "One abrupt interface between two stoichiometric slabs in vacuum, at 0 K, with the film strained to the substrate. Indices are on the axes of each space group's standard setting. Each crystal was relaxed beforehand in r²SCAN+rVV10 in VASP. The learned potential PET-MAD ranked its faces and endings, and with D3 chose the arrangement, and but for magnetic metals and some other magnets set the film's thinning and inner displacements and each slab's far face, which DFT holds as they are. r²SCAN+rVV10 in our DFT code (PAW, 480 eV, dipole correction) relaxed up to 6 Å on each side of the interface, and the same atoms of each slab alone, for up to three pairs of endings. The values are those of the pair with the highest work of separation less the cost of its two cuts, which is the potential's less what the bare slabs gain in DFT.", "check_against_measurements": {"summary": "The works were compared with published values for 30 pairs. The 6 pairs of solid elements, whose values rest on estimated surface energies, were 0.27 J/m² off (root mean square), but the 24 of a metal on a carbide, nitride or boride, mostly measured as liquid drops and then raised by 28% (the median by which the solid metals' calculated surface energies exceed their liquids' measured surface tensions), were 1.3 J/m² too high on average, and their differences hardly beat predicting none (1.15 against 1.26 J/m²). The work functions of 41 faces, nearly all of elements, were 0.31 eV off, and 0.11 eV too low on average. Works between other compounds, and the distance, are unchecked. About a fifth of the library was added after this comparison: most of its magnets, ordered alloys and semimetals, every crystal of over 24 atoms, and those with Pr, Nd or a noble gas.", "properties": {"work of separation": {"bar": "missed, with an error in a change of 1.18 J/m², against a bar of 0.45 and 1.44 for predicting no change", "least_change_taken_as_resolved": "1.45 J/m²"}, "contact potential": {"bar": "missed, with an error in a change of 0.41 eV, against a bar of 0.30 and 0.82 for predicting no change", "least_change_taken_as_resolved": "0.45 eV"}}}, "warnings": ["Nothing tests how far the two crystals would react in time, or whether this interface could be grown. Other faces, endings or oxygen contents can give very different values."], "substrate": {"formula": "TaIr3", "space_group": "Pm-3m", "lattice_lengths_A": [3.886, 3.886, 3.886], "face": "(111)", "cells_in_the_ending": 1, "outer_planes_before_relaxing": "TaIr₃, TaIr₃ at 2.2 Å", "on_the_relaxed_bare_face": "each element's outermost atom lies at a depth of 0.0 Å for Ir and 0.0 Å for Ta", "bare_work_function_eV": 5.44}, "film": {"formula": "YPt2", "space_group": "Fd-3m", "lattice_lengths_A": [7.633, 7.633, 7.633], "face": "(111)", "cells_in_the_ending": 1, "outer_planes_before_relaxing": "Y, Pt at 0.6 Å, Y at 1.1 Å, Pt₃ at 2.8 Å", "on_the_relaxed_bare_face": "each element's outermost atom lies at a depth of 0.0 Å for Y and 0.3 Å for Pt", "note": "The lattice lengths are the unstrained crystal's, and the bare levels the strained film's.", "bare_work_function_eV": 3.75}, "fit": "1 cell of YPt₂(111) on 1 of TaIr₃(111), with [01-1] along [10-1], in 26.2 Å² and 42 atoms; the film is strained by +1.8% and +1.8% in the plane and −1.0% along its normal", "values": {"work_of_separation_J_per_m2": 4.37, "shortest_distance_across_A": 2.57, "contact_potential_eV": -1.69}, "standard_errors": {"contact_potential_eV": 0.58, "shortest_distance_across_A": 0.09}, "definitions": {"work_of_separation_J_per_m2": "The energy to part the interface into two relaxed slabs, with the film still strained.", "shortest_distance_across_A": "The shortest distance between an atom of the substrate and one of the film.", "contact_potential_eV": "The film's work function less the substrate's, on the bare faces that join.", "standard_errors": "Rough allowances for tied endings, a field in a slab, charge in r²SCAN's bands or a semimetal's gap on the k-mesh. They aren't statistical, and leave out the method's own error."}, "search": ["the learned potential PET-MAD, with D3's dispersion, relaxed 48 placings of 3 pairs of endings, and has a work of separation of 4.52 J/m² for this one", "TaIr₃ ends, before relaxing and in one cell of its face, in TaIr₃, TaIr₃ at 2.2 Å", "YPt₂ ends, before relaxing and in one cell of its face, in Y, Pt at 0.6 Å, Y at 1.1 Å, Pt₃ at 2.8 Å"], "other_endings": ["in the same DFT with YPt₂ ending in Pt₃, Y at 1.7 Å, Pt at 2.2 Å, Y at 2.8 Å, which ranks 0.00 J/m² behind: contact potential −0.52 eV and work of separation 4.37 J/m², with a bare work function of 4.91 eV for YPt₂ and Pt–Ta nearest across (its joined cell's furthest atom, of Y, moved 0.57 Å)", "in the same DFT with YPt₂ ending in Y, Pt₃ at 1.7 Å, which ranks 0.76 J/m² behind: contact potential −1.54 eV and work of separation 3.72 J/m², with a bare work function of 3.90 eV for YPt₂ and Pt–Ta nearest across (its joined cell's furthest atom, of Y, moved 3.03 Å; less sure, for a rearranged joined cell and a rearranged bare slab)", "another pair of endings ties with the first, in this ranking or in the potential's alone, so its values could have come first"], "bonding": "shortest distance across 2.57 Å (Pt–Ta, the film's atom first); contacts within 1.17 times their covalent radii and 0.7 Å of both atoms' shortest: Pt–Ta 3.8 per nm² at 2.57 Å, Y–Ir 19.1 per nm² at 2.59–3.05 Å, Pt–Ir 7.6 per nm² at 2.98 Å", "structure": {"cell_A": [[5.496, 0.0, 0.0], [-2.748, 4.759, 0.0], [0.0, 0.0, 38.4]], "symbols": "Ta Ir Ir Ir Ta Ir Ir Ir Ta Ir Ir Ir Ta Ir Ir Ir Ta Ir Ir Ir Ta Ir Ir Ir Pt Pt Pt Y Pt Y Pt Pt Pt Y Pt Y Pt Pt Pt Y Pt Y", "substrate_atoms": 24, "positions_from_the_learned_potential_A": [[2.75, 1.58, 7.08], [-1.36, 3.95, 7.04], [0.0, 1.61, 7.04], [1.36, 3.95, 7.04], [-0.0, 3.17, 9.17], [4.12, 0.79, 9.24], [2.75, 3.17, 9.24], [1.37, 0.79, 9.24], [2.75, 4.76, 11.49], [1.37, 2.38, 11.49], [0.0, 4.76, 11.49], [4.12, 2.38, 11.49], [2.76, 1.58, 13.7], [-1.38, 3.96, 13.71], [0.01, 1.58, 13.73], [1.38, 3.96, 13.73], [-0.05, 3.2, 15.98], [4.14, 0.78, 15.98], [2.77, 3.16, 15.96], [1.39, 0.78, 15.96], [-2.7, 4.73, 18.2], [1.26, 2.44, 18.07], [2.73, 0.04, 18.28], [4.08, 2.37, 18.28], [-0.92, 2.08, 31.36], [-2.33, 4.51, 31.36], [0.48, 4.52, 31.36], [1.83, 2.12, 30.31], [-0.91, 3.7, 29.27], [4.58, 0.53, 28.84], [1.83, 0.53, 27.15], [0.46, 2.91, 27.15], [3.21, 2.91, 27.15], [4.58, 0.53, 25.49], [1.79, 2.13, 25.0], [-0.89, 3.69, 24.42], [1.89, 3.7, 22.81], [3.3, 1.3, 22.95], [0.52, 1.25, 22.79], [-0.7, 3.59, 20.99], [4.57, 0.53, 20.54], [2.05, 2.0, 20.49]], "relaxed_positions_A": [[2.75, 1.58, 7.08], [-1.36, 3.95, 7.04], [0.0, 1.61, 7.04], [1.36, 3.95, 7.04], [-0.0, 3.17, 9.17], [4.12, 0.79, 9.24], [2.75, 3.17, 9.24], [1.37, 0.79, 9.24], [2.75, 4.76, 11.49], [1.37, 2.38, 11.49], [0.0, 4.76, 11.49], [4.12, 2.38, 11.49], [2.75, 1.58, 13.7], [-1.37, 3.96, 13.72], [0.0, 1.59, 13.73], [1.37, 3.96, 13.73], [-0.05, 3.2, 16.0], [4.13, 0.79, 15.97], [2.76, 3.17, 15.96], [1.38, 0.78, 15.96], [-2.7, 4.73, 18.19], [1.28, 2.43, 18.07], [2.74, 0.03, 18.28], [4.09, 2.37, 18.28], [-0.91, 2.08, 31.35], [-2.32, 4.51, 31.34], [0.5, 4.51, 31.34], [1.84, 2.12, 30.3], [-0.9, 3.7, 29.26], [4.59, 0.53, 28.82], [1.84, 0.53, 27.13], [0.47, 2.91, 27.13], [3.22, 2.91, 27.13], [4.59, 0.53, 25.48], [1.8, 2.14, 24.99], [-0.87, 3.68, 24.4], [1.94, 3.67, 22.79], [3.33, 1.27, 22.95], [0.55, 1.23, 22.79], [-0.67, 3.56, 20.99], [4.63, 0.5, 20.54], [2.11, 1.96, 20.48]], "largest_force_eV_per_A": 0.014}, "run_times": ["structure search with the learned potential PET-MAD and D3 (42 atoms): 198 s on 16 vCPUs (AMD EPYC).", "r²SCAN+rVV10 relaxation of a slab in our DFT code, 7 runs (18 to 42 atoms): 39 to 136 s each on 16 vCPUs (AMD EPYC, Intel Xeon).", "r²SCAN+rVV10 single point of a slab in our DFT code, 7 runs (18 to 42 atoms): 24 to 127 s each on 16 vCPUs (AMD EPYC, Intel Xeon)."]}